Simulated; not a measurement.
{"formula": "Nb2Ru5ZnB2", "space_group": "P4/mbm", "property": "Mössbauer parameters", "of": {"nucleus": "99Ru"}, "method": {"name": "r²SCAN", "program": "dft", "known_error": "In our tests its isomer shifts missed 11 measured ones by 0.06 mm/s on average, of a range of 1.9."}, "notes": ["The parameters are for atoms at rest. Velocities are for the γ ray of 89.4 keV. The coupling is eQVzz, for the excited level's tabulated quadrupole moment Q of +231 mb (Stone, IAEA, INDC(NDS)-0833, 2021). A site's number counts its element's sites in the structure's order.", "The isomer shift is against Ru metal, from the density at the nucleus by a straight line that is fitted to the measured shifts of 11 sites. Four of those are complex ions, which we calculated in salts of our own choice. We haven't compared this nucleus's calculated couplings with measured ones."], "values": {"sites": {"Ru1": {"isomer_shift_mm_per_s": -0.08, "quadrupole_coupling_mm_per_s": -0.42, "Vzz_1e21_V_per_m2": -5.41, "asymmetry": 0.5, "Vzz_axis": "at right angles to c"}, "Ru2": {"isomer_shift_mm_per_s": -0.23, "quadrupole_coupling_mm_per_s": -0.13, "Vzz_1e21_V_per_m2": -1.72, "asymmetry": 0.46, "Vzz_axis": "at right angles to c"}}, "mean_isomer_shift_mm_per_s": -0.2}, "structure": {"cell": {"a": 9.217, "c": 3}, "sites": [["Nb", "4g", 0.176, 0.676, 0], ["Ru", "2c", 0, 0.5, 0.5], ["Ru", "8j", 0.0713, 0.2153, 0.5], ["Zn", "2a", 0, 0, 0], ["B", "4g", 0.374, 0.874, 0]], "relaxed_in": "r²SCAN", "starting_structure": "a calculated one from the Alexandria database"}, "ground_state": {"method": "r²SCAN", "program": "dft", "energy_above_hull_meV_per_atom": 0, "magnetic_order": "none"}, "notes_on_the_results": {"notes": ["At Ru2, a coarser mesh of k-points changes the quadrupole coupling by 0.02 mm/s.", "By Löwdin's projections, Ru1's d orbitals hold 7.22 electrons, and dxy + dx²−y² − (dxz + dyz)/2 − dz² is +0.11, with z along the axis of Vzz; Ru2's d orbitals hold 7.37 electrons, and dxy + dx²−y² − (dxz + dyz)/2 − dz² is +0.01, with z along the axis of Vzz. These counts move charge from anions to cations, so they compare only between sites with like neighbours, and to about 0.03 electron. A positive imbalance makes Vzz more positive, but uneven p orbitals, which aren't counted, often outweigh it."]}, "run_times": {"this_property": ["r²SCAN single point with electric field gradients, 2 runs (20 atoms): 14 s (700 k-points) and 15 s (352 k-points) on 16 vCPUs (AMD EPYC).", "r²SCAN single point (20 atoms, 352 k-points): 26 s on 16 vCPUs (Intel Xeon).", "Together these used 15 vCPU-minutes."]}}